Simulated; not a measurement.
{"formula": "TcIr", "space_group": "P-6m2", "property": "electric field gradients and quadrupole couplings", "method": {"name": "r²SCAN", "program": "dft", "known_error": "These runs use's own PAW data, which differ from the ground state's."}, "notes": ["The gradients are for atoms at rest. Vzz is the tensor's principal value of largest size. A coupling is the size of eQVzz/h, for the isotope's tabulated quadrupole moment Q (Stone, IAEA, INDC(NDS)-0833, 2021).", "Spin–orbit coupling is left out, which can move the gradients at and beside Ir. In our tests it moved some heavy elements' by next to nothing, and Bi's in Bi₂Se₃ by over half."], "caution": "Some of these results are doubtful; see the notes after them.", "structure": {"cell": {"a": 2.734, "c": 4.354}, "sites": [["Tc", "1a", 0, 0, 0], ["Ir", "1d", "1/3", "2/3", 0.5]], "relaxed_in": "r²SCAN", "starting_structure": "a calculated one from the Materials Project"}, "values": {"sites": {"Tc": {"Vzz_1e21_V_per_m2": null}, "Ir": {"Vzz_1e21_V_per_m2": -7.4, "asymmetry": 0.0, "Vzz_axis": "along c", "isotope": "191Ir", "quadrupole_coupling_size_MHz": 146, "highest_NQR_line_MHz": 73.0}}}, "ground_state": {"method": "r²SCAN", "program": "dft", "energy_above_hull_meV_per_atom": 92, "magnetic_order": "none"}, "notes_on_the_results": {"notes": ["In 10²¹ V/m², Vzz comes out as −0.28 (asymmetry 0.00) at Tc. That isn't given as a value, since it changes much with the k-points.", "By Löwdin's projections in the DFT code, Ir's d orbitals hold 7.83 electrons, and dxy + dx²−y² − (dxz + dyz)/2 − dz² is +0.01, with z along the axis of Vzz. These counts move charge from anions to cations, so they compare only between sites with like neighbours, and to about 0.03 electron. A positive imbalance makes Vzz more positive, but uneven p orbitals, which aren't counted, often outweigh it.", "The gradient at Ir is less sure than the known error says.", "The remaining notes are on the crystal's structure and ground state.", "The crystal lies 92 meV per atom above another structure of this formula, one from OQMD in space group Pmma."]}, "run_times": {"this_property": ["r²SCAN single point with electric field gradients (2 atoms, 43,706 k-points): 1.7 min on 4 vCPUs (Intel Xeon).", "r²SCAN single point with electric field gradients on a coarser k-mesh as a check (2 atoms, 17,100 k-points): 27 s on 4 vCPUs (Intel Xeon).", "r²SCAN single point (2 atoms, 8,640 k-points): 16 s on 4 vCPUs (Intel Xeon).", "Together these used 9.6 vCPU-minutes."]}}